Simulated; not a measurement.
{"formula": "C3H8N4O2S", "space_group": "P2_1/c", "property": "spin–orbit splittings at the band edges", "method": {"name": "r²SCAN with spin–orbit coupling", "program": "dft", "known_error": "In our tests on 11 semiconductors with no atom heavier than tellurium, r²SCAN's split-off energies were typically 5% under the measured ones (in Carrier and Wei, arXiv:cond-mat/0403409), while its gaps are usually too narrow, and its spin splittings have had only one test against measurement (Sakano et al., arXiv:1205.3005)."}, "notes": ["The bands, and so the gap, were made self-consistent with spin–orbit coupling, with no atom moved.", "The crystal has an inversion, which with time reversal keeps every level twofold, so no band's spins are split.", "Coordinates of k are in the reciprocal axes of the conventional cell.", "The remaining notes are on the crystal's structure and ground state.", "In a crystal of molecules, the gap in r²SCAN+rVV10 was typically 35 to 45% narrower than by G₀W₀ in our tests."], "values": {"r²SCAN_gap_without_the_coupling_eV": 3.59, "r²SCAN_gap_with_the_coupling_eV": 3.59, "valence_top_at": "zone-boundary point k = (0.5, 0, 0)", "conduction_bottom_at": "zone-boundary point k = (0.5, 0, 0)", "valence_spin_splitting_meV": 0, "valence_spin_splitting_coefficient_α_eV_Å": 0, "conduction_spin_splitting_meV": 0, "conduction_spin_splitting_coefficient_α_eV_Å": 0}, "structure": {"cell": {"a": 12.775, "b": 5.393, "c": 11.325, "beta": 115.89}, "sites": [["C", "4e", 0.0868, 0.2327, 0.0482], ["C", "4e", 0.2264, 0.6688, 0.2996], ["C", "4e", 0.3532, 0.1917, 0.9113], ["H", "4e", 0.041, 0.1452, 0.4623], ["H", "4e", 0.0882, 0.7381, 0.3433], ["H", "4e", 0.1061, 0.5534, 0.7348], ["H", "4e", 0.2147, 0.0629, 0.9357], ["H", "4e", 0.2512, 0.6052, 0.6715], ["H", "4e", 0.3108, 0.1677, 0.5514], ["H", "4e", 0.3547, 0.6474, 0.2438], ["H", "4e", 0.4285, 0.0232, 0.5401], ["O", "4e", 0.0436, 0.2037, 0.1271], ["O", "4e", 0.1802, 0.1338, 0.0587], ["N", "4e", 0.1346, 0.7081, 0.7938], ["N", "4e", 0.2616, 0.0305, 0.8818], ["N", "4e", 0.2802, 0.7386, 0.229], ["N", "4e", 0.3615, 0.1463, 0.5035], ["S", "4e", 0.4451, 0.1949, 0.8408]], "relaxed_in": "r²SCAN+rVV10", "starting_structure": "a measured one from the Crystallography Open Database"}, "ground_state": {"method": "r²SCAN+rVV10", "program": "dft", "energy_above_hull_meV_per_atom": 76, "magnetic_order": "none"}, "notes_on_the_results": {"notes": ["Without the coupling, the conduction edge at the zone-boundary point k = (0.5, 0, 0) has three levels within 230 meV. With it, the second pair of levels there lies 196 meV higher than the first, and the third 230 meV higher. The closest fit to one threefold level has a split-off energy of under 1 meV. That doesn't count as a value, since unrelated levels can fit so small an energy by chance.", "Without the coupling, the valence edge isn't a threefold level that lies clear of the other bands, so it gets no split-off energy."]}, "run_times": {"this_property": ["r²SCAN single point, 2 runs (72 atoms): 10 s (16 k-points) and 37 s (60 k-points) on 16 vCPUs.", "r²SCAN single point with band energies, 2 runs (72 atoms, 16 k-points): 12 s (bands at 23 k-points) and 44 s (bands at 47 k-points) on 16 vCPUs (Intel Xeon).", "r²SCAN+SOC single point with band energies (72 atoms, 16 k-points, with a search for the band edges over many further k-points): 35 s on 16 vCPUs (AMD EPYC).", "Together these used 37 vCPU-minutes."]}}